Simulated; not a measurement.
{"formula": "FeTe2", "space_group": "Pnnm", "property": "relaxed structure and ground state", "method": {"name": "PBEsol", "program": "dft", "in_general": "The crystal is relaxed with density functional theory in a plane-wave PAW code, using PBEsol, a GGA functional, with spin. DFT starts from a learned potential's guess (PET-MAD or PET-OMat) where that lies near the starting structure, and from the starting structure too where the guess goes far. A few collinear magnetic orders are tried wherever a moment survives, and the relaxation keeps the starting symmetry unless such an order lowers it. All this is at 0 K, for perfectly ordered crystals, without zero-point energy, spin–orbit coupling, a Hubbard U or long-range dispersion forces."}, "values": {"volume_Å3_per_atom": 20.37, "density_g_per_cm3": 8.45, "formation_energy_eV_per_atom": -0.244, "band_gap_eV": 0.0, "magnetic_order": "none"}, "structure": {"cell": {"a": 5.171, "b": 6.161, "c": 3.835}, "sites": [["Fe", "2a", 0, 0, 0], ["Te", "4g", 0.2282, 0.3605, 0]], "relaxed_in": "PBEsol", "starting_structure": "a calculated one from the Materials Project", "before_relaxation": {"space_group": "Pnnm", "cell": {"a": 5.244, "b": 6.243, "c": 3.874}, "sites": [["Fe", "2a", 0, 0, 0], ["Te", "4g", 0.2243, 0.3628, 0]]}}, "notes_on_the_results": {"notes": ["Relaxed FeTe₂: space group Pnnm, 6 atoms in the primitive cell, 20.37 Å³ per atom, 8.45 g/cm³", "Neighbours: Fe has 6 Te (2 at 2.52 and 4 at 2.53 Å) [FeTe₆ octahedron, angles 81 to 99°]. Te has 3 Fe (1 at 2.52 and 2 at 2.53 Å) and 1 Te at 2.92 Å. The shortest Fe–Fe distance is 3.84 Å.", "Formation energy: −0.244 eV per atom, from hcp Fe (space group P6_3/mmc, antiferromagnetic in PBEsol, unlike the real metal; PBEsol puts this form 37 meV per atom lower than bcc Fe) and trigonal Te (space group P3_121).", "Magnetism: no moments. No lower state came from starting with parallel or opposed spins.", "Band gap (PBEsol): none, or under 0.05 eV, as the valence and conduction bands touch or nearly do. They are at most 0.03 eV apart, and the search goes no further. The density of states at the Fermi level, averaged over about 0.1 eV, is 0.04 per eV per atom."]}, "run_times": {"this_calculation": ["The learned potential PET-OMat, first guess at the structure, which DFT may not use (6 atoms): 9 s on 4 vCPUs (AMD EPYC).", "PBEsol single point, 13 runs: from 7 s (6 atoms, 72 k-points, spin-polarised) to 32 s (12 atoms, 147 k-points, spin-polarised, light settings) on 4 vCPUs (Intel Xeon), summing to 3.4 min.", "PBEsol relaxation (6 atoms, 280 k-points, 7 steps): 16 s on 4 vCPUs (Intel Xeon).", "PBEsol single point with band energies, 2 runs (6 atoms, 360 k-points): 9 s (bands at 11 k-points) and 15 s (bands at 308 k-points) on 4 vCPUs (Intel Xeon).", "PBEsol single point with band energies (6 atoms, 360 k-points, bands at 941 k-points): 9 s on 16 vCPUs (AMD EPYC).", "Together these used 19 vCPU-minutes."]}}